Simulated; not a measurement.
{"material": "amorphous Y₀.₆Si₀.₄O₁.₇ on 4H-SiC", "family": "amorphous insulators on GaN and silicon carbide", "design": {"channel": "4H-SiC", "host": "Y", "guest": "Si", "share": 0.4, "nitrogen": 0}, "what": "one cell of amorphous Y₀.₆Si₀.₄O₁.₇", "formula": "Y24O68Si16", "method": "Quenched from the melt with the learned potential PET-MAD, which also gave the vibrations, and relaxed with its cell in r²SCAN (our DFT code). The gap with vibrations is from one snapshot, so its difference from the gap at rest is noisy. A gap is at Γ. It passes over one filled level for every 20 anions, and up to as many empty ones that are spread over fewer than ten atoms. The optical permittivity is from r²SCAN in VASP.", "check_against_measurements": {"summary": "Barriers for holes were compared with 18 photoemission values from three groups, mostly of simple oxides on GaN. A change of insulator within one group's values was 0.63 eV off, against 1.03 eV for predicting no change, but among the metal oxides alone it was hardly better than predicting no change. Barriers for electrons failed the same check (1.6 eV off, no better than no change), and oxynitrides, the interface's own dipole and the other properties are unchecked.", "properties": {"barrier for holes": {"bar": "missed, with an error in a change of 0.63 eV, where 0.5 was allowed and predicting no change gives 1.03", "least_change_taken_as_resolved": "0.65 eV"}}, "failed": {"barrier for electrons": "an error in a change of 1.63 eV, against a bar of 0.50 and 1.60 for predicting no change"}}, "known_limit": "Against 12 measured cases on GaN and SiC, ten of this method's conduction edges were within about 0.8 eV, as often high as low. MgO's was about 3 eV too low, and that of an oxide of Al and Ti 1.5 eV too high. So a change in the barrier for electrons between insulators was no better than predicting none.", "caveats": ["By our own rule, a cell is partly crystallised if its cations' strongest Bragg peak is over half a perfect crystal's. Glassy ones have 0.15 to 0.4 of it, and some lie between.", "The hybrid's gaps of these glasses can miss those of real films by about 2 eV either way. Silica's is 9.9 eV against a measured 8.9 (Afanas'ev and Stesmans, 2000), and MgO's barriers on GaN are 2.3 eV for holes and 0.1 for electrons, against a measured 1.2 and 2.8 (Supardan and colleagues, 2019)."], "quench_ps": 13.8, "partly_crystallised": false, "density_g_cm3": 3.973, "optical_permittivity_zz": 3.095, "gap_ev": {"r2scan": 4.768, "hse06": 5.825, "dielectric_dependent_pbe0": 7.256, "dielectric_dependent_pbe0_with_vibrations": 6.802}, "cations": {"Si": {"anions_around": 4.0, "median_bond_angstrom": 1.627}, "Y": {"anions_around": 6.792, "median_bond_angstrom": 2.338}}, "largest_force_left_ev_angstrom": 0.053, "structure_from_learned_potential": {"lattice_angstrom": [[11.532, 0.0, 0.0], [0.0, 11.532, 0.0], [0.0, 0.0, 11.532]], "sites_fractional": [["O", 0.0202, 0.6723, 0.1981], ["O", 0.8369, 0.1207, 0.3216], ["Si", 0.8889, 0.9028, 0.5406], ["O", 0.6913, 0.1676, 0.1017], ["O", 0.989, 0.2334, 0.192], ["O", 0.1148, 0.6729, 0.8043], ["O", 0.5389, 0.1857, 0.7916], ["O", 0.88, 0.984, 0.9592], ["O", 0.5983, 0.7947, 0.282], ["Y", 0.3577, 0.3748, 0.2307], ["O", 0.7592, 0.9549, 0.5383], ["Y", 0.1493, 0.6223, 0.3456], ["O", 0.5306, 0.7418, 0.8098], ["Y", 0.6375, 0.3488, 0.6757], ["O", 0.8885, 0.7707, 0.0402], ["Y", 0.3504, 0.1938, 0.6956], ["O", 0.2467, 0.3391, 0.6073], ["Y", 0.6688, 0.4227, 0.3427], ["Y", 0.8747, 0.096, 0.1126], ["O", 0.5386, 0.0721, 0.5956], ["O", 0.8255, 0.7781, 0.2552], ["O", 0.2227, 0.0088, 0.0252], ["Y", 0.4931, 0.6003, 0.9216], ["Y", 0.4015, 0.4571, 0.5108], ["Y", 0.4258, 0.7454, 0.2755], ["Si", 0.6203, 0.0583, 0.158], ["O", 0.9953, 0.9149, 0.1927], ["O", 0.3121, 0.206, 0.2909], ["Y", 0.8309, 0.168, 0.5322], ["O", 0.2568, 0.4309, 0.3809], ["Y", 0.7191, 0.9147, 0.3465], ["Y", 0.9216, 0.569, 0.5311], ["Y", 0.2007, 0.4808, 0.7278], ["Si", 0.226, 0.56, 0.1036], ["Si", 0.8336, 0.8542, 0.9373], ["O", 0.5241, 0.5857, 0.4025], ["O", 0.8694, 0.8245, 0.8043], ["O", 0.632, 0.7421, 0.5528], ["O", 0.3126, 0.7249, 0.4373], ["Si", 0.9385, 0.7808, 0.1743], ["O", 0.3588, 0.9245, 0.2866], ["O", 0.2329, 0.8297, 0.6191], ["Y", 0.1864, 0.2505, 0.4407], ["Si", 0.2501, 0.7009, 0.5626], ["O", 0.488, 0.7421, 0.0608], ["O", 0.3794, 0.2617, 0.0462], ["O", 0.721, 0.9591, 0.1555], ["Si", 0.2223, 0.6951, 0.8908], ["Si", 0.0471, 0.9313, 0.3267], ["O", 0.4707, 0.3025, 0.5966], ["Si", 0.9185, 0.2371, 0.312], ["O", 0.1168, 0.6532, 0.5429], ["O", 0.7431, 0.1352, 0.7048], ["Si", 0.8399, 0.3341, 0.9238], ["O", 0.8929, 0.207, 0.9471], ["O", 0.3375, 0.0311, 0.8263], ["O", 0.3149, 0.5995, 0.8525], ["O", 0.3257, 0.4757, 0.0422], ["Y", 0.5051, 0.1799, 0.4426], ["Y", 0.2662, 0.9384, 0.4491], ["O", 0.7106, 0.3334, 0.8703], ["O", 0.2579, 0.3366, 0.8515], ["O", 0.6792, 0.2675, 0.4877], ["O", 0.5771, 0.5187, 0.6098], ["O", 0.6704, 0.5784, 0.9906], ["O", 0.1336, 0.4716, 0.156], ["Y", 0.5695, 0.2474, 0.9767], ["Si", 0.6176, 0.6121, 0.5078], ["O", 0.963, 0.2312, 0.6867], ["O", 0.8213, 0.4018, 0.6307], ["O", 0.2733, 0.8285, 0.8916], ["O", 0.6001, 0.3952, 0.1215], ["O", 0.9292, 0.4025, 0.84], ["Y", 0.9473, 0.4793, 0.2011], ["O", 0.58, 0.0711, 0.2928], ["Si", 0.2284, 0.9704, 0.8915], ["Si", 0.3497, 0.3645, 0.9516], ["O", 0.9954, 0.5207, 0.3755], ["Si", 0.7044, 0.4795, 0.0823], ["O", 0.9286, 0.925, 0.4068], ["Si", 0.9373, 0.3684, 0.7021], ["O", 0.5084, 0.04, 0.0702], ["O", 0.7417, 0.5617, 0.4585], ["O", 0.1246, 0.8221, 0.3628], ["O", 0.7501, 0.5501, 0.1959], ["Y", 0.6803, 0.8049, 0.7201], ["O", 0.1823, 0.6637, 0.0221], ["O", 0.6085, 0.9662, 0.7864], ["Y", 0.4879, 0.8887, 0.9197], ["O", 0.2994, 0.6108, 0.2123], ["O", 0.0298, 0.4595, 0.6521], ["O", 0.4923, 0.3539, 0.3566], ["O", 0.1042, 0.9746, 0.8226], ["Y", 0.9339, 0.0793, 0.8], ["O", 0.6956, 0.8339, 0.9492], ["O", 0.9657, 0.9842, 0.626], ["Si", 0.6084, 0.0863, 0.7152], ["O", 0.1274, 0.0424, 0.3515], ["O", 0.4735, 0.4012, 0.8932], ["Y", 0.0546, 0.8176, 0.7056], ["O", 0.8374, 0.3525, 0.3016], ["O", 0.9893, 0.2436, 0.4346], ["O", 0.9039, 0.7687, 0.5795], ["Y", 0.3293, 0.0665, 0.165], ["O", 0.8274, 0.4109, 0.0443], ["O", 0.305, 0.1152, 0.5236], ["Y", 0.6819, 0.7396, 0.1219], ["O", 0.3173, 0.5931, 0.6218]]}, "structure_after_r2scan": {"lattice_angstrom": [[11.746, -0.035, -0.099], [-0.035, 11.223, -0.098], [-0.099, -0.098, 11.64]], "sites_fractional": [["O", 0.019, 0.6691, 0.2033], ["O", 0.8367, 0.1175, 0.3164], ["Si", 0.8891, 0.9025, 0.539], ["O", 0.6924, 0.1734, 0.0948], ["O", 0.9823, 0.2477, 0.1994], ["O", 0.1168, 0.6731, 0.8036], ["O", 0.536, 0.1842, 0.7861], ["O", 0.8914, 0.9816, 0.9654], ["O", 0.6027, 0.8002, 0.2811], ["Y", 0.3498, 0.3762, 0.2317], ["O", 0.7657, 0.9635, 0.5292], ["Y", 0.1518, 0.6184, 0.3459], ["O", 0.528, 0.7362, 0.8163], ["Y", 0.637, 0.3448, 0.6737], ["O", 0.8989, 0.764, 0.0385], ["Y", 0.3516, 0.1934, 0.6913], ["O", 0.2471, 0.3388, 0.6041], ["Y", 0.6622, 0.4226, 0.3394], ["Y", 0.8722, 0.1035, 0.1103], ["O", 0.5373, 0.0652, 0.5921], ["O", 0.8269, 0.7837, 0.2471], ["O", 0.2255, 0.0133, 0.0229], ["Y", 0.4877, 0.5987, 0.9309], ["Y", 0.4044, 0.4608, 0.5105], ["Y", 0.433, 0.7468, 0.278], ["Si", 0.6217, 0.0631, 0.1502], ["O", 0.9996, 0.917, 0.1972], ["O", 0.3015, 0.2045, 0.2845], ["Y", 0.8282, 0.1743, 0.54], ["O", 0.2573, 0.4346, 0.3829], ["Y", 0.7282, 0.9252, 0.3393], ["Y", 0.9209, 0.5617, 0.5261], ["Y", 0.2011, 0.4804, 0.7238], ["Si", 0.2221, 0.5602, 0.1046], ["Si", 0.8465, 0.8483, 0.9368], ["O", 0.5279, 0.5895, 0.4069], ["O", 0.8798, 0.8261, 0.803], ["O", 0.6384, 0.745, 0.5635], ["O", 0.3154, 0.723, 0.4389], ["Si", 0.9414, 0.7804, 0.1738], ["O", 0.3626, 0.9268, 0.2874], ["O", 0.2371, 0.8359, 0.6179], ["Y", 0.1837, 0.248, 0.4374], ["Si", 0.255, 0.7026, 0.5632], ["O", 0.489, 0.7494, 0.0611], ["O", 0.3764, 0.2548, 0.0445], ["O", 0.7192, 0.9608, 0.147], ["Si", 0.2209, 0.6934, 0.893], ["Si", 0.0483, 0.9325, 0.3318], ["O", 0.4701, 0.3034, 0.5946], ["Si", 0.9139, 0.2395, 0.3186], ["O", 0.1232, 0.6524, 0.546], ["O", 0.7363, 0.1371, 0.7033], ["Si", 0.8315, 0.3365, 0.9227], ["O", 0.8888, 0.2088, 0.945], ["O", 0.3387, 0.0325, 0.8268], ["O", 0.312, 0.5951, 0.8572], ["O", 0.3165, 0.4706, 0.0435], ["Y", 0.503, 0.1762, 0.4414], ["Y", 0.2692, 0.9385, 0.4463], ["O", 0.7036, 0.3347, 0.87], ["O", 0.2548, 0.3303, 0.8482], ["O", 0.673, 0.2645, 0.4863], ["O", 0.5809, 0.5194, 0.6113], ["O", 0.6658, 0.579, 0.9932], ["O", 0.1326, 0.4718, 0.161], ["Y", 0.5643, 0.2466, 0.972], ["Si", 0.6222, 0.6137, 0.5121], ["O", 0.9646, 0.2284, 0.6971], ["O", 0.8224, 0.3871, 0.627], ["O", 0.2759, 0.8284, 0.8933], ["O", 0.5973, 0.3952, 0.1206], ["O", 0.9153, 0.4112, 0.8409], ["Y", 0.9457, 0.4731, 0.203], ["O", 0.5802, 0.0791, 0.2817], ["Si", 0.2305, 0.9728, 0.8904], ["Si", 0.3429, 0.3584, 0.9516], ["O", 0.0006, 0.5145, 0.3762], ["Si", 0.7014, 0.4803, 0.0849], ["O", 0.9327, 0.9217, 0.4081], ["Si", 0.9348, 0.3682, 0.7078], ["O", 0.5121, 0.0425, 0.0608], ["O", 0.7413, 0.5593, 0.4615], ["O", 0.1274, 0.8221, 0.3645], ["O", 0.7475, 0.552, 0.1988], ["Y", 0.6813, 0.793, 0.7371], ["O", 0.1787, 0.6636, 0.0218], ["O", 0.6067, 0.9621, 0.7858], ["Y", 0.48, 0.8924, 0.9131], ["O", 0.2996, 0.6132, 0.211], ["O", 0.0253, 0.4617, 0.6591], ["O", 0.4866, 0.3535, 0.3546], ["O", 0.1092, 0.974, 0.8198], ["Y", 0.9394, 0.072, 0.804], ["O", 0.7106, 0.8259, 0.9415], ["O", 0.9656, 0.9832, 0.628], ["Si", 0.6061, 0.0821, 0.7116], ["O", 0.1246, 0.0476, 0.3643], ["O", 0.4644, 0.3982, 0.8965], ["Y", 0.0595, 0.8135, 0.6961], ["O", 0.8312, 0.3549, 0.3115], ["O", 0.9853, 0.244, 0.4397], ["O", 0.9056, 0.7644, 0.5746], ["Y", 0.3378, 0.0676, 0.1592], ["O", 0.8214, 0.4108, 0.046], ["O", 0.3106, 0.1179, 0.5172], ["Y", 0.6823, 0.7466, 0.1188], ["O", 0.3212, 0.5956, 0.6258]]}, "run_times": ["r²SCAN and HSE06 on the channel's crystal in our DFT code (8 atoms): 8 s on 16 vCPUs (Intel Xeon).", "melt, quench and vibrations of the glass with PET-MAD, 6 runs (108 atoms): 786 to 2,354 s each on 4 vCPUs (AMD EPYC, Intel Xeon).", "r²SCAN relaxation of the glass in our DFT code, 6 runs (108 atoms): 112 to 362 s each on 16 vCPUs (AMD EPYC, Intel Xeon).", "levels of the glass in our DFT code, once with HSE06 and twice with dielectric-dependent PBE0, 6 runs (108 atoms): 221 to 355 s each on 16 vCPUs (AMD EPYC, Intel Xeon).", "melt and quench of the insulator on the channel with PET-MAD, 10 runs (280 atoms): 1,145 to 2,139 s each on 16 vCPUs (AMD EPYC, Intel Xeon).", "r²SCAN relaxation of the stack in our DFT code, 10 runs (376 atoms): 181 to 586 s each on 16 vCPUs (AMD EPYC, Intel Xeon)."]}